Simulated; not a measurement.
{"formula": "BAs", "space_group": "F-43m", "property": "large polarons", "method": {"name": "r²SCAN, by Fröhlich's model and Feynman's solution of it, from the band masses, the Born charges and the vibrations at Γ", "program": "dft", "known_error": "In our tests on six simple semiconductors and halides, the electrons' coupling lay within 20% of the value that follows from measurements in five (listed by Devreese, arXiv:cond-mat/0004497) and was half of it in CuCl (whose measured phonon we took from memory), and holes, edges of d or f bands and compounds of Pb, Bi or Po weren't tested."}, "notes": ["Spin–orbit coupling is left out. Where the edge is made of the p, d or f levels of As, it can change a mass severalfold, and the other values change with the mass.", "Masses are in electron masses, at the polar phonons' energy from each band edge, and α is the Fröhlich coupling. The model leaves out short-range forces, which can trap a carrier whatever its α.", "Here k is in the reciprocal vectors of the cell that is given.", "The remaining notes are on the crystal's structure and ground state.", "The gap in r²SCAN is typically 20 to 30% too narrow, by our tests."], "caution": "Some of these results are doubtful; see the notes after them.", "values": {"electron_frohlich_coupling": 0.004, "electron_polaron_binding_meV": 0.38, "electron_polaron_mass_m_e": 0.29, "hole_frohlich_coupling": 0.004, "hole_polaron_binding_meV": 0.39, "hole_polaron_mass_m_e": 0.31, "mean_longitudinal_polar_phonon_meV": 87}, "structure": {"cell": {"a": 4.784}, "sites": [["B", "4a", 0, 0, 0], ["As", "4c", 0.25, 0.25, 0.25]], "relaxed_in": "r²SCAN", "starting_structure": "a measured one from the Crystallography Open Database"}, "ground_state": {"method": "r²SCAN", "program": "dft", "energy_above_hull_meV_per_atom": 19, "magnetic_order": "none"}, "notes_on_the_results": {"notes": ["ε∞ is 9.32 and ε₀ is 9.37, and 1/ε∞ − 1/ε₀, as a mean over directions, is 0.000616. The longitudinal polar modes that screen most lie at about 87 meV.", "Electrons, at a point near k = (0.78, 0, 0): the conductivity mass is 0.29, and α uses ⟨√m⟩² = 0.32. Summed over the polar modes, α is 0.00, and with a mean phonon of 87 meV the length √(ħ/2mω) is 11.7 Å. The polaron is bound by 0.38 meV, and its mass is 0.29. With the band's anisotropy, the coupling is taken to add to the polaron's mass as α = 0.00 would in a round band. By direction and band, the masses run from about 0.21 to 0.86 or more, so one mass stands for them only roughly.", "Holes, at Γ: the conductivity mass is 0.31, and α uses ⟨√m⟩² = 0.33, over 3 bands. Summed over the polar modes, α is 0.00, and with a mean phonon of 87 meV the length √(ħ/2mω) is 11.5 Å. The polaron is bound by 0.39 meV, and its mass is 0.31. With the band's anisotropy, the coupling is taken to add to the polaron's mass as α = 0.00 would in a round band. By direction and band, the masses run from about 0.10 to 1.5 or more, so one mass stands for them only roughly.", "With so narrow a calculated gap, ε∞ and a light band's mass can be far off, and the polarons' values with them."]}, "run_times": {"this_property": ["r²SCAN DFPT Γ-point phonons, permittivity and Born charges with their ground state (2 atoms, 7×7×7 k-mesh, 8×8×8 k-mesh for the field's response in a reduced basis): 17 s on 4 vCPUs (Intel Xeon).", "r²SCAN single point with band energies, 4 runs (2 atoms, 7×7×7 k-mesh): from 2 s (bands at 50 k-points) to 2 s (bands at 7 k-points) on 4 vCPUs, summing to 8 s.", "Together these used 1.7 vCPU-minutes."]}}